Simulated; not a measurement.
{"formula": "CaV2O6", "space_group": "C2/m", "property": "barrier to an ion's migration", "of": {"ion": "O", "charge": -2, "mechanism": "vacancy", "path": "the easiest"}, "method": {"name": "HSE06 in a supercell, on paths from nudged elastic bands in the learned potential PET-MAD", "program": "The DFT code, with UPET 0.3.1 and ASE 3.30 for the paths", "known_error": "In our tests on 21 barriers of charged defects in insulators, nearly all of them vacancies, HSE06 missed the measured one by 0.16 eV on average and was too low in 17, where r²SCAN missed by 0.13 eV."}, "notes": ["The barrier is the least energy, above the lowest form of one isolated vacancy, at which the hops that were found join into an endless path. The energy to make the vacancy, its binding to other defects, and zero-point motion are left out.", "The supercell has 54 atoms and repeats every 9.5 Å, with the crystal's lattice held. The vacancy is made by removing O²⁻, against a uniform background charge, so no polaron goes with it. The lattice is r²SCAN's, and HSE06's own could give another barrier. The potential has no notion of charge, so its own energies may be those of another charge.", "The potential's own values and the hops' lengths come from structures that the learned potential PET-MAD relaxed and DFT didn't. The potential was trained on r²SCAN, and has no notion of charge.", "HSE06 samples the supercell's whole zone with one special k-point.", "DFT starts each form from the potential's structure, and can relax it into another, so two forms with one energy in DFT may have become the same.", "Within one search, any second potential only recalculates the energies, with no atom moved, and its figures aren't given here.", "An element's sites are numbered in the order in which the structure lists them.", "Fixed settings of the search for hops, unless a run says otherwise: BFGS relaxes the defect's forms to 0.015 eV/Å or for 150 steps, whichever comes first. A band starts with 5 to 9 images between its ends, and has springs of 1 eV/Å² and the improved tangent. FIRE moves it to 0.3 eV/Å or for 25 steps, and then, with its top image climbing and looser limits for the others, to 0.04 eV/Å or for 80 steps. A band that passes a resting place is split there. A top image that hasn't settled is then moved on its own, by BFGS. A hop is given up if its ends relax to other places, if over 0.12 eV/Å is left on its top image, or if an atom jumps over 2.2 Å between images. In a larger cell BFGS relaxes each form and saddle to 0.01 eV/Å or for 110 steps, with a saddle kept from moving along its band. Any band still running 120 minutes into the search is stopped, and so is any relaxation at 180 minutes.", "Fixed settings of DFT's correction of a hop: it takes up to 10 quasi-Newton steps, which start from the potential's force constants and move no atom over 0.2 Å. They end once the next is predicted to change the energy by under 0.02 eV, or 0.06 after the last that is allowed, and that change is added. A saddle whose first forces reach 0.15 eV/Å (rms) is also tested by a step off it, if any step is left. HSE06 takes its own such steps after the semilocal functional's, from that one's geometry and force constants wherever it has settled the cell.", "The remaining notes are on the crystal's structure and ground state.", "In our tests on thirteen oxides of pentavalent V, the gap in r²SCAN was from 13% narrower than the measured one to 30% wider, and more often wider."], "caution": "Some of these results are doubtful; see the notes after them.", "values": {"barrier_eV": 0.01, "path_crosses_the_crystal": "along b", "hops_calculated_in_DFT": [{"between": "the split form on O2/O2 and O2", "length_Å": 1.13, "saddle_above_the_lowest_form_eV": 0.01}], "energy_above_the_lowest_form_eV": {"O2": 0.0, "the split form on O2/O2": 0.0, "the split form on O1/O3": 0.06, "the split form on O1/O2": 0.07, "O3": 0.43}, "neighbours_of_the_moving_ion": {"at_the_limiting_saddle": "2 V at 1.76 Å and 6 O at 2.59 to 2.90 Å", "nearest_other_atom_there": "V at 2.77 Å", "nearest_V_there_had_they_not_moved": "1.55 to 1.65 Å", "nearest_V_when_it_is_on_its_lattice_site": "3 at 1.90 to 1.99 Å"}, "by_the_learned_potential_alone": {"barrier_without_size_correction_eV": null, "energies_along_the_limiting_hop_without_size_correction_eV": [0.06, 0.08, 0.11, 0.12, 0.11, 0.1, 0.1], "limiting_hop_bows_by_Å": 0.0}}, "structure": {"cell": {"a": 10.114, "b": 3.636, "c": 7.131, "beta": 103.5}, "sites": [["Ca", "2a", 0, 0, 0], ["V", "4i", 0.2362, 0, 0.6712], ["O", "4i", 0.0902, 0, 0.7284], ["O", "4i", 0.246, 0, 0.3964], ["O", "4i", 0.3601, 0, 0.874]], "relaxed_in": "r²SCAN", "starting_structure": "a calculated one from the Materials Project"}, "ground_state": {"method": "r²SCAN", "program": "dft", "energy_above_hull_meV_per_atom": 0, "magnetic_order": "none"}, "notes_on_the_results": {"notes": ["As the potential relaxes it in this supercell, without DFT, the vacancy is split, with one O between two empty sites, O1 and O2, that lie 3.14 Å apart (that O has 3 V at 1.83 to 1.97 Å and 6 O at 2.51 to 2.86 Å). It is 0.03 eV higher when split, with one O between two empty sites, O2 and O2, that lie 2.33 Å apart (that O has 2 V at 1.76 Å); 0.07 eV higher at O2; 0.12 eV higher when split, with one O between two empty sites, O1 and O3, that lie 5.48 Å apart (that O has 2 V at 1.81 Å, and 1 atom of V has moved 1.2 Å); and 0.43 eV higher at O3. A plain vacancy at O1 isn't stable.", "The barrier isn't corrected for the strain between the defect and its periodic copies, which is often worth 0.1 eV. The potential's correction, from a cell of 324 atoms (16.1 Å), wasn't applied, since its energies, on structures that it relaxed and DFT didn't, shift there against each other by up to 0.42 eV, which is more than strain would explain, so the cell's size may matter more than usual.", "For comparison, r²SCAN by the DFT code puts the limiting saddle 0.05 eV above the same form of the vacancy, in the same supercell, where HSE06 has 0.01.", "On the vacancy as r²SCAN had relaxed it, HSE06 found forces of 0.63 eV/Å (rms), and took 1 step, which moved atoms by up to 0.09 Å. On the saddle as r²SCAN had relaxed it, HSE06 found forces of 0.63 eV/Å (rms), and took 1 step, which moved atoms by up to 0.08 Å.", "The potential's own barrier has no value, since the vacancy's forms shift against each other by 0.42 eV between supercells of 54 and 324 atoms. Taken as they stand, its energies give 0.12 eV in this supercell.", "The search follows a limited number of forms and hops, and can miss a lower path. Of 40 candidate hops, 14 were followed to a saddle.", "The remaining notes are on the crystal's structure and ground state.", "Only estimates put some other structures of this formula higher, so one may still be lower. They rest partly on stored DFT results in the DFT code's r²SCAN and the DFT code's r²SCAN+rVV10, shifted by a fit to the scale of the DFT code's r²SCAN, and partly on a structure that a learned potential relaxed, and DFT didn't."]}, "run_times": {"this_property": ["HSE06 single point, 14 runs: from 8 s (9 atoms, 30 k-points) to 31 s (53 atoms, 1 k-point, charged cell) on 16 vCPUs (AMD EPYC), summing to 6.2 min.", "r²SCAN single point, 19 runs: from 6 s (9 atoms, 30 k-points) to 15 s (53 atoms, 1 k-point, charged cell) on 4 vCPUs (AMD EPYC), summing to 4.0 min.", "The learned potential PET-MAD, relaxations and nudged elastic bands for a vacancy's hops (53 atoms, at least 14 paths, minima and saddles relaxed again with 323 atoms): 26 min on 16 vCPUs (AMD EPYC).", "The learned potential PET-MAD, finite-difference Hessian to precondition DFT's steps, 6 runs (53 atoms): 32 to 36 s each on 4 vCPUs (AMD EPYC), summing to 3.4 min.", "Together these used 9.1 vCPU-hours."]}}